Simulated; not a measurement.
{"formula": "VSbO5", "space_group": "C2/c", "property": "spin–orbit splittings at the band edges", "method": {"name": "r²SCAN with spin–orbit coupling", "program": "dft", "known_error": "In our tests on 11 semiconductors with no atom heavier than tellurium, r²SCAN's split-off energies were typically 5% under the measured ones (in Carrier and Wei, arXiv:cond-mat/0403409), while its gaps are usually too narrow, and its spin splittings have had only one test against measurement (Sakano et al., arXiv:1205.3005)."}, "notes": ["The bands, and so the gap, were made self-consistent with spin–orbit coupling, with no atom moved.", "The crystal has an inversion, which with time reversal keeps every level twofold, so no band's spins are split.", "Coordinates of k are in the reciprocal axes of the conventional cell.", "The remaining notes are on the crystal's structure and ground state.", "In our tests on thirteen oxides of pentavalent V, the gap in r²SCAN was from 13% narrower than the measured one to 30% wider, and more often wider."], "values": {"r²SCAN_gap_without_the_coupling_eV": 2.36, "r²SCAN_gap_with_the_coupling_eV": 2.36, "valence_top_at": "zone-boundary point k = (0, 1, 0)", "conduction_bottom_at": "zone-boundary point k = (0, 1, 0)", "valence_spin_splitting_meV": 0, "valence_spin_splitting_coefficient_α_eV_Å": 0, "conduction_spin_splitting_meV": 0, "conduction_spin_splitting_coefficient_α_eV_Å": 0}, "structure": {"cell": {"a": 7.085, "b": 8.637, "c": 7.204, "beta": 113.9}, "sites": [["V", "4e", 0, 0.3366, 0.25], ["Sb", "4a", 0, 0, 0], ["O", "4e", 0, 0.9219, 0.25], ["O", "8f", 0.0769, 0.2147, 0.1091], ["O", "8f", 0.202, 0.4481, 0.406]], "relaxed_in": "r²SCAN", "starting_structure": "a calculated one, made by putting other elements into a structure from the Materials Project or the Crystallography Open Database and relaxing it with the learned potential PET-OMat"}, "ground_state": {"method": "r²SCAN", "program": "dft", "energy_above_hull_meV_per_atom": 0, "magnetic_order": "none"}, "notes_on_the_results": {"notes": ["Without the coupling, neither edge is a threefold level that lies clear of the other bands, so no split-off energy is given."]}, "run_times": {"this_property": ["r²SCAN+SOC single point with band energies (14 atoms, 48 k-points, with a search for the band edges over many further k-points): 10 s on 16 vCPUs (AMD EPYC)."]}}